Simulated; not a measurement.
{"subject": "A step of wet etching: the Ti–O bond of Ti(OH)₃–OTi(OH)₃, attacked in water by water, with 4 further water molecules", "context": "The cluster is a free molecule that stands for one site of TiO₂, with no lattice to hold it. A metal starts with at most four neighbours here, fewer than it has in many solids, and so may react far more easily than its film. Its levels include its uptake of water, which is taken to be fast, so they aren't like for like with a nonmetal's. It can take up only the case's own few waters, which it shares with any second metal, so it may still have too few. The etchant is met in rinses and every aqueous bath. Clusters and etchants are crossed systematically, so this needn't be a workable etch, and one step's rate isn't a film's etch rate.", "cluster_smiles": "[OH][Ti]([OH])([OH])[O:2][Ti:1]([OH])([OH])[OH]", "etchant_smiles": "[OH2:3]", "numbered_atoms": "1 is the centre, 2 leaves it, and 3 or an atom like it attacks. Protons on N, O, S and halogens are free to move, so the names are of the starting forms.", "total_charge": 0, "method": {"search": "A learned potential (OrbMol-v2), with a correction for the solvent that we fitted to DFT, searched at random for the complexes, intermediates and saddles, with protons passing directly or by way of the other molecules. It kept only paths on which the named etchant breaks the named bond, though a water may bind the centre too, and which leave the cluster's other bonds whole. So an attack by another of the molecules, on another bond or on a capping group may be faster. It also left out structures with a further bridge to a metal, which can be much lower. Most of that search ran on a quicker network that we taught to copy the potential, which then refined the lowest. A second search tried more of the waters on each metal, and other ways of sharing them and their protons, at the minima and saddles of the likelier paths, and a third did so again at those that then seemed to decide the barrier. DFT converged those that seemed clearly lower, and ωB97M-V chose among them. B3LYP-D4 binds each of a metal's ligands about 10 kJ/mol more weakly than ωB97M-V. That, and its liking for H₃O⁺, were then allowed for in choosing those forms, the paths and the side wells. All structures are closed shells, so no path by way of radicals, or of the solid's own electrons and holes, was searched.", "structures_and_vibrations": "B3LYP-D4 in PySCF, in a C-PCM continuum of water with SMD's radii (but at least 2 Å for metals), then converged the lowest candidates, followed each saddle downhill to both its ends by relaxations in short steps, and gave the vibrations, by differences of its forces. Its basis is def2-SVP on H to F, and def2-TZVP on heavier atoms without the main groups' f functions, with diffuse functions on N, chalcogens and halogens. Every structure, vibration and energy here is from DFT or beyond. ", "energies": "Final energies are single points by PySCF, in the def2-TZVPD basis with density fitting, in SMD's continuum of water at 25 °C, with SMD18's radii for Br and I and at least 2 Å for each metal. Elements past Kr have def2's scalar-relativistic core potentials, and there is no other relativity, no spin–orbit coupling and no counterpoise correction. The second continuum is C-PCM, with 1.2 times the van der Waals radii (1.32 Å for H, and at least 2.4 Å for metals) and no surface tensions. The values in a vacuum are on the same structures. There most ions with two or more negative charges don't bind their last electrons, which only the basis holds in. CCSD(T) is a composite estimate of its basis limit in a vacuum, with ωB97M-V's solvation energy added: Hartree–Fock in quadruple zeta, MP2's correlation extrapolated from triple and quadruple zeta (both by PySCF), and Psi4's DLPNO-CCSD(T) less its local MP2 in triple zeta, with its normal cut-offs, but for a tight one on pairs and looser ones on triples. The bases are jun-cc-pV(n+d)Z for H, B to F and Al to Cl, cc-pwCVnZ for the d block, and aug-cc-pwCVnZ less its highest diffuse shell for the heavier p block, with core potentials from Cu on. The d block's outer cores and the heavier p block's d shells are correlated, and other cores are frozen. On 14 small reactions of ours, the local approximation was 0.014 eV (0.6% of their mean size) from canonical CCSD(T) on average, and at most 0.04 eV (3%), and bound every complex a little too weakly.", "charges_and_bond_orders": "Charges, Wiberg's bond orders (both in intrinsic atomic orbitals) and frontier levels are ωB97M-V's in SMD. Atoms are numbered by their lines in that point's own structure, and angles are in degrees.", "free_energies": "A free energy adds to each method's energy the zero-point and thermal terms of a rigid rotor and harmonic oscillator, with Grimme's free-rotor entropy for soft modes, at 1 mol/L. Each state is the lowest arrangement that was found for it, with no symmetry number or entropy of conformers, so values are for one bond. Changes of conformer and of hydrogen bonds, the moves of protons away from an intermediate's centre or within the reactants' and products' complexes, and a metal's uptake of water are all taken to be fast.", "barriers_and_rates": "The barrier is the largest rise in free energy along the path, from the separate reactants, their complex, or any intermediate that is reached before that rise's top. B3LYP-D4, with estimated thermal terms, judges which minima off the path are so reached. But where such a minimum seemed deep enough to raise the barrier, and its way in lay within about 30 kJ/mol of that top, ωB97M-V at 25 °C settles it for all methods. Every method's barrier is along the path that is lowest by ωB97M-V, which needn't be its own lowest. Rates are Eyring's, with no tunnelling or recrossing. The continuum is that of pure water at 25 °C at every temperature, which is a rough stand-in for a hot or concentrated bath, and its own entropy is counted in the energy. Bringing molecules together costs a gas's entropy here, so a barrier from the separate reactants probably grows too fast with temperature, by roughly 15 kJ/mol in 100 K, and these rates give no reliable activation energy."}, "known_errors": "These calculations missed their check against measurements, in every method. On 31 measured rates of molecules in water, ωB97M-V's barriers are 13 kJ/mol (17%) off on average, which is over a hundredfold in rate. It orders 49 of 53 clearly different pairs of molecules' rates rightly, but its differences are about as far off as the measured ones are large. Against 19 etch rates of Si, Ge and their compounds, each taken as one site's barrier, it's 27 kJ/mol (30%) off, and orders only 16 of 21 clear pairs rightly, so it doesn't predict selectivities. Its 22 activation energies are 30 kJ/mol (51%) too low on average. No molecule tested an oxidation, fluoride's attack on Si, or any bond of Si or Ge but Si–O, and nothing tested HfO₂, ZrO₂, a low-k film or any III–V compound but AlN. For metals, ωB97M-V's barriers are 15 kJ/mol (29%) too low on average for eight exchanges on dissolved Al and Ga. Against nine etch rates of metals' oxides they are 44 (54%) too low, and order only 8 of 14 clear pairs rightly. In our own tests, three new searches in place of the one, with an earlier and less thorough way of following them up, moved 102 barriers by 4 kJ/mol (6%) on average, 13 of them by over 10, and by at most 26. Converging and vibrating the structures again in a triple-zeta basis on every atom moved 21 smaller cases' barriers by 1.2 kJ/mol (1.4%) on average, and by at most 4. The forces leave out the grid's response. Adding it, on a finer grid, moved 34 structures' free energies by 0.3 kJ/mol on average (0.4% of a typical barrier), and by at most 3.", "separate_reactants": {"about": "The zero of every level is the cluster alone at 1 mol/L, and the etchant together with its waters at 11.1 mol/L, which is pure water's 55.3 shared among such clusters, each in the continuum. Its metal has taken up no more water there, so the other levels include any that it then binds.", "cluster": {"centre": "Ti6", "centre's_charge": 1.53, "centre's_neighbours": [{"atoms": "Ti6–O5", "group": "O(Ti), which leaves", "length_ang": 1.803, "bond_order": 0.99, "charge": -0.75, "hydrogen_bonds_accepted": 0}, {"atoms": "Ti6–O7", "group": "OH", "length_ang": 1.813, "bond_order": 0.99, "charge": -0.79, "hydrogen_bonds_accepted": 0, "angle_from_the_leaving_atom": 113}, {"atoms": "Ti6–O8", "group": "OH", "length_ang": 1.843, "bond_order": 0.87, "charge": -0.8, "hydrogen_bonds_accepted": 1, "angle_from_the_leaving_atom": 102}, {"atoms": "Ti6–O9", "group": "OH", "length_ang": 1.822, "bond_order": 0.96, "charge": -0.8, "hydrogen_bonds_accepted": 0, "angle_from_the_leaving_atom": 112}], "highest_filled_eV": -11.124, "lowest_empty_eV": 0.459}, "etchant_with_its_waters": {"molecules": "5 H₂O", "highest_filled_eV": -11.423, "imaginary_modes_counted_as_real_per_cm": ["6i"]}}, "mechanism": "hydrolysis, in which the metal's uptake of water isn't counted as a step of its own", "lowest_path_found": [{"point": "the reactants' complex", "molecules": "Ti₂H₁₄O₁₁ + H₂O", "free_energy_at_25_C_kJ_per_mol": {"ωB97M-V": -4.2, "PBE0-D3(BJ)": 16.4, "r²SCAN-D4": -10.4, "LC-ωPBE-D3(BJ)": 7.6, "ωB97M-V in C-PCM": -10.7}, "energy_without_thermal_terms_by_ωB97M-V_kJ_per_mol": -85.0, "centre": "Ti6", "centre's_charge": 1.48, "centre's_neighbours": [{"atoms": "Ti6–O5", "group": "O(Ti), which leaves", "length_ang": 1.895, "bond_order": 0.74, "charge": -0.72, "hydrogen_bonds_accepted": 0}, {"atoms": "Ti6–O7", "group": "OH", "length_ang": 1.903, "bond_order": 0.76, "charge": -0.81, "hydrogen_bonds_accepted": 1, "angle_from_the_leaving_atom": 91}, {"atoms": "Ti6–O10", "group": "OH₂", "length_ang": 2.202, "bond_order": 0.28, "charge": -0.73, "hydrogen_bonds_accepted": 0, "angle_from_the_leaving_atom": 82}, {"atoms": "Ti6–O11", "group": "OH", "length_ang": 1.865, "bond_order": 0.9, "charge": -0.81, "hydrogen_bonds_accepted": 0, "angle_from_the_leaving_atom": 162}, {"atoms": "Ti6–O13", "group": "OH", "length_ang": 1.853, "bond_order": 0.93, "charge": -0.8, "hydrogen_bonds_accepted": 0, "angle_from_the_leaving_atom": 98}, {"atoms": "Ti6–O14", "group": "OH₂", "length_ang": 2.252, "bond_order": 0.25, "charge": -0.75, "hydrogen_bonds_accepted": 0, "angle_from_the_leaving_atom": 82}]}, {"point": "saddle 1", "what": "Between the two ends of its descents, Ti6–O5 breaks.", "unstable_mode_per_cm": "60i", "that_mode_mostly_changes": ["O5–Ti6"], "free_energy_at_25_C_kJ_per_mol": {"ωB97M-V": 36.5, "PBE0-D3(BJ)": 56.7, "r²SCAN-D4": 37.0, "LC-ωPBE-D3(BJ)": 38.2, "ωB97M-V in C-PCM": 40.0}, "energy_without_thermal_terms_by_ωB97M-V_kJ_per_mol": -54.9, "centre": "Ti6", "centre's_charge": 1.39, "centre's_neighbours": [{"atoms": "Ti6–O5", "group": "O(Ti), which leaves", "length_ang": 2.873, "bond_order": 0.06, "charge": -0.7, "hydrogen_bonds_accepted": 1}, {"atoms": "Ti6–O7", "group": "O", "length_ang": 1.65, "bond_order": 1.91, "charge": -0.71, "hydrogen_bonds_accepted": 0, "angle_from_the_leaving_atom": 158}, {"atoms": "Ti6–O8", "group": "OH₂", "length_ang": 2.151, "bond_order": 0.32, "charge": -0.74, "hydrogen_bonds_accepted": 0, "angle_from_the_leaving_atom": 75}, {"atoms": "Ti6–O10", "group": "OH", "length_ang": 1.93, "bond_order": 0.66, "charge": -0.84, "hydrogen_bonds_accepted": 1, "angle_from_the_leaving_atom": 93}, {"atoms": "Ti6–O11", "group": "OH₂", "length_ang": 2.177, "bond_order": 0.29, "charge": -0.73, "hydrogen_bonds_accepted": 0, "angle_from_the_leaving_atom": 59}, {"atoms": "Ti6–O13", "group": "OH", "length_ang": 1.907, "bond_order": 0.74, "charge": -0.83, "hydrogen_bonds_accepted": 1, "angle_from_the_leaving_atom": 76}]}, {"point": "the products' complex", "molecules": "TiH₈O₆ + TiH₆O₅ + H₂O", "free_energy_at_25_C_kJ_per_mol": {"ωB97M-V": 29.5, "PBE0-D3(BJ)": 46.3, "r²SCAN-D4": 25.8, "LC-ωPBE-D3(BJ)": 36.2, "ωB97M-V in C-PCM": 31.4}, "energy_without_thermal_terms_by_ωB97M-V_kJ_per_mol": -49.0, "centre": "Ti6", "centre's_charge": 1.53, "centre's_neighbours": [{"atoms": "Ti6–O5", "group": "O(Ti), which leaves", "length_ang": 4.1, "bond_order": 0, "charge": -0.72, "hydrogen_bonds_accepted": 2}, {"atoms": "Ti6–O7", "group": "OH", "length_ang": 1.838, "bond_order": 0.9, "charge": -0.79, "hydrogen_bonds_accepted": 1}, {"atoms": "Ti6–O8", "group": "OH", "length_ang": 1.892, "bond_order": 0.75, "charge": -0.82, "hydrogen_bonds_accepted": 1}, {"atoms": "Ti6–O9", "group": "OH₂", "length_ang": 2.217, "bond_order": 0.27, "charge": -0.74, "hydrogen_bonds_accepted": 0}, {"atoms": "Ti6–O10", "group": "OH", "length_ang": 1.835, "bond_order": 0.98, "charge": -0.79, "hydrogen_bonds_accepted": 0}, {"atoms": "Ti6–O13", "group": "OH", "length_ang": 1.839, "bond_order": 0.94, "charge": -0.8, "hydrogen_bonds_accepted": 0}]}], "barrier": {"at_25_C_kJ_per_mol": {"ωB97M-V": 40.6, "PBE0-D3(BJ)": 56.7, "r²SCAN-D4": 47.5, "LC-ωPBE-D3(BJ)": 38.2, "ωB97M-V in C-PCM": 50.8}, "range_over_the_methods_kJ_per_mol": 18.5, "that_range_as_percent_of_ωB97M-V's_barrier": 46, "by_ωB97M-V_it_runs": "from the reactants' complex to saddle 1", "its_parts_by_ωB97M-V_kJ_per_mol": {"energy_in_a_vacuum": 38.7, "the_continuum": -8.5, "zero_point_energy": 7.5, "thermal_enthalpy": -4.2, "minus_T_times_entropy": 7.2}, "the_same_rise_by_the_structures'_B3LYP-D4_kJ_per_mol": 23.7}, "rates": [{"celsius": 25, "barrier_by_ωB97M-V_kJ_per_mol": 40.6, "log10_of_the_rate_per_second_in_pure_water": {"ωB97M-V": 5.7, "PBE0-D3(BJ)": 2.9, "r²SCAN-D4": 4.5, "LC-ωPBE-D3(BJ)": 6.1, "ωB97M-V in C-PCM": 3.9}}, {"celsius": 80, "barrier_by_ωB97M-V_kJ_per_mol": 49.7, "log10_of_the_rate_per_second_in_pure_water": {"ωB97M-V": 5.5, "PBE0-D3(BJ)": 2.5, "r²SCAN-D4": 5.4, "LC-ωPBE-D3(BJ)": 5.3, "ωB97M-V in C-PCM": 5.0}}, {"celsius": 160, "barrier_by_ωB97M-V_kJ_per_mol": 68.9, "log10_of_the_rate_per_second_in_pure_water": {"ωB97M-V": 4.6, "PBE0-D3(BJ)": 2.2, "r²SCAN-D4": 4.6, "LC-ωPBE-D3(BJ)": 4.4, "ωB97M-V in C-PCM": 4.2}}], "net_reaction": {"about": "That bond's reaction with the neutral reagent, between separate molecules in the continuum with no explicit water, each at 1 mol/L but for water, which is pure. Against eight measured equilibria, ωB97M-V's net reactions are 28 kJ/mol (109%) too favourable for the four in which HF replaces a borate's OH, and 6 (47%) off on average for the rest.", "smiles": "O + [OH][Ti]([OH])([OH])[O][Ti]([OH])([OH])[OH] >> [OH][Ti]([OH])([OH])[OH] + [OH][Ti]([OH])([OH])[OH]", "free_energy_at_25_C_kJ_per_mol": {"ωB97M-V": 10.6, "PBE0-D3(BJ)": 14.3, "r²SCAN-D4": 14.1, "LC-ωPBE-D3(BJ)": 12.0, "CCSD(T)": 25.3, "ωB97M-V in C-PCM": 9.7}, "energy_without_thermal_terms_by_ωB97M-V_kJ_per_mol": 41.7}, "starts_in_the_search": 11515, "series": ["M(OH)₃–OM(OH)₃, in which what changes is the element M", "Ti(OH)₃–OTi(OH)₃ with each etchant"], "structures_ang": {"the separate cluster": ["O -1.790 0.089 1.139", "Ti -1.067 1.429 0.166", "O -0.587 2.858 1.194", "O -2.197 2.038 -1.131", "O 0.405 0.627 -0.563", "Ti 1.207 -0.985 -0.468", "O 2.856 -0.917 0.282", "O 0.030 -1.947 0.574", "O 1.415 -1.752 -2.107", "H -1.312 -0.775 1.121", "H -0.229 2.789 2.094", "H -2.827 1.477 -1.610", "H 3.134 -0.312 0.989", "H 0.258 -2.747 1.076", "H 0.703 -1.872 -2.757"], "the reactants' complex": ["O -1.256 1.987 -2.234", "Ti 1.367 0.631 0.150", "O 2.050 1.573 1.634", "O 1.378 -0.745 -1.219", "O -0.352 0.494 0.591", "Ti -1.801 -0.697 0.860", "O -0.650 -1.972 1.681", "O 3.608 0.537 -0.343", "O 1.156 2.077 -1.063", "O -2.814 0.725 -0.482", "O -3.259 -1.818 0.545", "O 1.835 -1.177 1.393", "O -2.525 0.117 2.358", "O -1.121 -1.492 -1.134", "H -1.546 2.896 -2.401", "H 2.894 1.356 2.057", "H 1.990 -1.488 -1.118", "H -0.933 -2.896 1.742", "H 4.134 1.321 -0.117", "H 1.919 2.362 -1.588", "H -3.549 0.346 -0.989", "H -2.235 1.208 -1.142", "H -3.517 -2.231 -0.291", "H -2.009 0.776 2.846", "H 2.161 -0.940 2.275", "H 0.938 -1.604 1.548", "H -1.207 -2.454 -1.213", "H 3.829 0.324 -1.263", "H -0.140 -1.286 -1.243", "H -0.344 2.069 -1.838"], "saddle 1": ["O 2.046 2.004 -1.649", "Ti 0.949 0.602 -1.028", "O -0.669 0.899 -2.038", "O 1.975 -0.434 -3.047", "O 0.378 1.127 0.453", "Ti -2.039 -0.051 1.465", "O -3.496 -0.140 2.236", "O -2.619 0.953 -0.347", "O 1.736 -1.607 2.039", "O -1.905 -1.594 0.313", "O -1.458 1.970 2.029", "O 2.659 -0.380 -0.109", "O -0.698 -0.654 2.679", "O 0.284 -1.493 -1.034", "H 2.188 2.765 -1.067", "H -0.763 0.502 -2.917", "H 1.398 -1.069 -3.500", "H 0.842 -1.240 2.288", "H 2.213 0.220 -3.723", "H 0.891 -2.130 -0.629", "H 2.281 -1.519 2.835", "H 2.378 -0.867 0.725", "H -2.017 2.702 1.724", "H -0.630 1.984 1.470", "H -2.684 -1.853 -0.201", "H 3.147 -1.013 -0.658", "H -0.959 -0.906 3.577", "H -2.928 1.869 -0.279", "H -0.597 -1.588 -0.533", "H -1.904 0.940 -1.073"], "the products' complex": ["O 1.455 0.915 0.017", "Ti 1.150 -0.665 -1.507", "O -0.511 0.717 -1.825", "O 0.822 -1.284 -3.259", "O 0.331 -1.745 -0.499", "Ti -1.696 0.850 1.943", "O 0.042 0.328 2.238", "O -1.975 1.536 0.203", "O -1.824 -1.085 0.868", "O -1.668 2.474 2.796", "O 2.942 -1.200 -1.237", "O 2.241 1.217 -2.726", "O -3.135 0.175 2.868", "O 1.074 -2.165 2.072", "H 0.959 0.746 0.864", "H -1.065 1.015 -1.042", "H 0.222 -2.036 -3.373", "H 0.350 -0.616 2.305", "H 0.861 -2.141 1.104", "H -1.037 -1.337 0.298", "H -2.612 -1.196 0.314", "H 1.573 1.898 -2.901", "H -1.134 0.399 -2.496", "H 3.627 -0.743 -1.748", "H -0.976 3.147 2.698", "H 2.543 0.938 -3.605", "H -3.398 -0.756 2.798", "H -2.084 2.497 0.134", "H 0.537 -2.887 2.431", "H 2.387 1.002 0.267"]}, "run_times": ["search by a learned potential (OrbMol-v2) plus a model of solvation (30 atoms): 842 s on 32 vCPUs (AMD EPYC).", "convergence of saddles, with the descents to their ends, by B3LYP-D4 in C-PCM water, in PySCF, 3 runs (30 atoms): 527 to 1,773 s each on 16 vCPUs (AMD EPYC, Intel Xeon).", "relaxation of the lowest candidates by B3LYP-D4 in C-PCM water, in PySCF, 6 runs (30 atoms): 136 to 1,048 s each on 16 vCPUs (AMD EPYC, Intel Xeon).", "search by a learned potential (OrbMol-v2) plus a model of solvation, 5 runs (15 to 30 atoms): 144 to 798 s each on 16 vCPUs (AMD EPYC, Intel Xeon).", "vibrations by B3LYP-D4 in C-PCM water, in PySCF, 4 runs (30 atoms): 992 to 1,323 s each on 32 vCPUs (AMD EPYC, Intel Xeon).", "def2-TZVPD single points in PySCF, in four functionals in SMD water, and in ωB97M-V also in C-PCM and a vacuum, 8 runs (30 atoms): 995 to 1,608 s each on 8 vCPUs (AMD EPYC, Intel Xeon).", "relaxation of the lowest candidates by B3LYP-D4 in C-PCM water, in PySCF (15 atoms): 377 s on 8 vCPUs (Intel Xeon).", "vibrations by B3LYP-D4 in C-PCM water, in PySCF (15 atoms): 313 s on 16 vCPUs (AMD EPYC).", "relaxation of the lowest candidates by B3LYP-D4 in C-PCM water, in PySCF, 3 runs (3 to 15 atoms): 17 to 165 s each on 4 vCPUs (AMD EPYC).", "vibrations by B3LYP-D4 in C-PCM water, in PySCF, 3 runs (3 to 15 atoms): 7 to 242 s each on 4 vCPUs (AMD EPYC).", "search by a learned potential (OrbMol-v2) plus a model of solvation, 2 runs (3 to 9 atoms): 10 to 205 s each on 4 vCPUs (AMD EPYC, Intel Xeon).", "def2-TZVPD single points in PySCF, in four functionals in SMD water, and in ωB97M-V also in C-PCM and a vacuum, 4 runs (3 to 15 atoms): 18 to 500 s each on 4 vCPUs (AMD EPYC)."]}